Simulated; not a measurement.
{"formula": "ZrFe4In", "space_group": "F-43m", "property": "electric field gradients and quadrupole couplings", "method": {"name": "r²SCAN", "program": "dft", "known_error": "In our tests on 74 crystals, none a known magnet or with a U, 83 quadrupole couplings lay typically 10% from the measured ones, but small ones can be far off, and in four salts with nearly degenerate d orbitals Fe's Mössbauer splittings were mostly 1.6 to 3 times too large."}, "notes": ["The gradients are for atoms at rest. Vzz is the tensor's principal value of largest size.", "Spin–orbit coupling is left out, which can move the gradients at and beside In. In our tests it moved some heavy elements' by next to nothing, and Bi's in Bi₂Se₃ by over half.", "The gradients are those of the magnetic state, whose order, uneven filling of the orbitals or slight distortion can give a site a gradient or an asymmetry that the structure's symmetry forbids. Where it makes a site's atoms differ, the largest is given.", "The remaining notes are on the crystal's structure and ground state.", "r²SCAN puts the magnetic metals Cr, Fe and Co too low in energy beside many of their compounds, so one that has been made can seem unstable, most of all where that element is among its competing phases.", "r²SCAN can give a metal moments that are too large, or that the real one lacks, and can choose the wrong order."], "values": {"sites": {"Zr": {"Vzz_1e21_V_per_m2": 0.0}, "Fe": {"Vzz_1e21_V_per_m2": -7.99, "asymmetry": 0.0, "Vzz_axis": "along ⟨111⟩"}, "In": {"Vzz_1e21_V_per_m2": 0.0}}}, "structure": {"cell": {"a": 7.077}, "sites": [["Zr", "4a", 0, 0, 0], ["Fe", "16e", 0.6264, 0.6264, 0.6264], ["In", "4c", 0.25, 0.25, 0.25]], "relaxed_in": "r²SCAN", "starting_structure": "a calculated one from the Alexandria database"}, "ground_state": {"method": "r²SCAN", "program": "dft", "energy_above_hull_meV_per_atom": 43, "magnetic_order": "ferrimagnetic"}, "notes_on_the_results": {"notes": ["Among the atoms of Fe, Vzz lies along 4 different directions.", "By Löwdin's projections, Fe's d orbitals hold 6.76 electrons, and dxy + dx²−y² − (dxz + dyz)/2 − dz² is −0.12, with z along the axis of Vzz. These counts move charge from anions to cations, so they compare only between sites with like neighbours, and to about 0.03 electron. A positive imbalance makes Vzz more positive, but uneven p orbitals, which aren't counted, often outweigh it."]}, "run_times": {"this_property": ["r²SCAN single point with electric field gradients, 2 runs (6 atoms, spin-polarised): 53 s (13×13×13 k-mesh) and 1.8 min (16×16×16 k-mesh) on 4 vCPUs (AMD EPYC).", "r²SCAN single point (6 atoms, 1,024 k-points, spin-polarised): 42 s on 4 vCPUs (AMD EPYC).", "Together these used 13 vCPU-minutes."]}}